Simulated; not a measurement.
{"formula": "SiBPN4", "space_group": "R3", "property": "band gap under pressure", "method": {"name": "r²SCAN, from cells of slightly less and more volume with the shape and atoms relaxed, at 0 K", "program": "dft", "known_error": "In our tests of r²SCAN on nine mostly stiff crystals without moments, the gap's dE/d ln V was on average 1.0 eV from the measured one and its dE/dP 7 meV per GPa, though a soft crystal's error per GPa can be many times that."}, "notes": ["The remaining notes are on the crystal's structure and ground state.", "The gap in r²SCAN is typically 20 to 30% too narrow, by our tests."], "values": {"gap_slope_with_pressure_meV_per_GPa": 13.0, "gap_slope_with_log_volume_eV": -2.87, "least_direct_gap_slope_with_log_volume_eV": -2.76, "hydrostatic_bulk_modulus_GPa": 222}, "structure": {"cell": {"a": 4.579, "c": 13.552}, "sites": [["Si", "3a", 0, 0, 0], ["B", "3a", 0, 0, 0.3869], ["P", "3a", 0, 0, 0.7675], ["N", "3a", 0, 0, 0.88], ["N", "9b", 0.0115, 0.3212, 0.3848]], "relaxed_in": "r²SCAN", "starting_structure": "a calculated one from the Alexandria database"}, "ground_state": {"method": "r²SCAN", "program": "dft", "energy_above_hull_meV_per_atom": 26, "band_gap_eV": 4.79, "magnetic_order": "none"}, "notes_on_the_results": {"notes": ["With 2% less and more volume (steps of 0.02 in ln V), and the shape and atoms relaxed, the pressure changes by +4.60 and −4.26 GPa, which is a bulk modulus of 222 GPa. Each 1% of volume changes a by 0.30% and c by 0.40%.", "The r²SCAN gap changes by +57 meV when squeezed and by −58 meV when stretched, so dE/d ln V is −2.87 eV and dE/dP is 13.0 meV per GPa.", "The least direct gap changes by +54 meV when squeezed and by −57 meV when stretched, so its dE/d ln V is −2.76 eV and its dE/dP is 12.5 meV per GPa."]}, "run_times": {"this_property": ["r²SCAN relaxation in a fixed cell, 5 runs (7 atoms, 448 k-points): from 6 s (2 steps) to 8 s (5 steps) on 16 vCPUs (AMD EPYC), summing to 36 s.", "r²SCAN single point with band energies, 3 runs (7 atoms, 100 k-points, bands at 68 k-points): 7 s each on 4 vCPUs (AMD EPYC), summing to 21 s.", "Together these used 11 vCPU-minutes."]}}